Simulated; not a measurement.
{"series": "The resistance of the (323) twin boundary in C11b conductors", "what_changes": "the conductor, and with it any crystal structure and the boundary's lowest form, such as which element lies on its plane", "about": "These values are gathered from the members' own records, and the series may have further members that aren't given here. A pair of members is compared in the methods that have both. The methods disagree on it if two put it in opposite orders, each by more than any stated margin, and it's otherwise too close to tell if one is within that margin. Signs are counted likewise. A percentage is null where the mean size is within the margin. Agreement between methods doesn't show that they're right.", "quantities": [{"quantity": "the specific resistance at 300 K, in fΩ m²", "methods_and_checks": [{"for": ["MoSi2 (C11b)"], "about": "Landauer transmission from plane-wave DFT, in r²SCAN, PBEsol and LAK (the meta-GGA of Lebeda, Aschebrock and Kümmel), across one flat, ordered boundary that r²SCAN relaxed from potentials' proposals. The resistance leaves out the perfect crystals' ballistic one. We found no usable measurement of the resistance of a boundary or fault in such a compound. On elemental metals' clean boundaries this method missed its lab check, as in earlier studies, since real polycrystals resisted up to several times as much."}, {"for": ["WSi2 (C11b)"], "about": "Landauer transmission from plane-wave DFT, in r²SCAN, PBEsol, LAK (the meta-GGA of Lebeda, Aschebrock and Kümmel) and PBEsol+SOC (with spin–orbit coupling), across one flat, ordered boundary that r²SCAN relaxed from potentials' proposals. The resistance leaves out the perfect crystals' ballistic one. We found no usable measurement of the resistance of a boundary or fault in such a compound. On elemental metals' clean boundaries this method missed its lab check, as in earlier studies, since real polycrystals resisted up to several times as much."}], "members": [{"member": "MoSi2 (C11b)", "note": "In r²SCAN, PBEsol and LAK: a crystal has few channels. ", "r²SCAN": 20.3, "PBEsol": 16.4, "LAK": 25.7}, {"member": "WSi2 (C11b)", "note": "In r²SCAN, PBEsol, LAK and PBEsol+SOC: a crystal has few channels. In the transmission's longer slab r²SCAN leaves a force of 0.12 eV/Å on a relaxed atom.", "r²SCAN": 16.2, "PBEsol": 14.1, "LAK": 17.2, "PBEsol+SOC": 13.8}], "agreement": {"margin": 0.02, "all methods": {"on_each_member's_sign": {"agree": 2, "disagree": 0}, "on_each_pair's_order": {"agree": 1, "disagree": 0}}, "PBEsol against r²SCAN": {"on_each_member's_sign": {"agree": 2, "disagree": 0}, "on_each_pair's_order": {"agree": 1, "disagree": 0}, "mean_difference": -3.0, "mean_absolute_difference_as_percent_of_the_mean_size": 16.4, "mean_absolute_difference_in_changes_between_members_as_percent_of_their_mean_size": 43.9}, "LAK against r²SCAN": {"on_each_member's_sign": {"agree": 2, "disagree": 0}, "on_each_pair's_order": {"agree": 1, "disagree": 0}, "mean_difference": 3.2, "mean_absolute_difference_as_percent_of_the_mean_size": 17.5, "mean_absolute_difference_in_changes_between_members_as_percent_of_their_mean_size": 107.3}}}]}